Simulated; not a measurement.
{"formula": "Sr3(PO4)2", "space_group": "R-3m", "property": "the elastic constants, and the bulk, shear and Young's moduli", "method": {"name": "small strains, starting from the crystal as relaxed in PBE+D3", "program": "our DFT code", "run_in": "PBE+D3", "as_run": ["Our DFT code strained the relaxed crystal, in PBE+D3."], "in_general": "The cell is strained slightly along each independent direction, its atoms are relaxed, and the elastic constants are read from the stresses, in the ground state's own method and magnetic order. The moduli are Hill's means for a dense polycrystal at 0 K. They say how a perfect crystal gives at first, and nothing of when it yields or breaks. Our DFT code, VASP or ABINIT gives the forces and stresses, and our own scripts fit the constants to them. Outside our DFT code they also relax the atoms, and they correct VASP's stress for its cutoff."}, "notes": ["Our DFT code strained the relaxed crystal, in PBE+D3."], "values": {"bulk_modulus_in_GPa": 91, "shear_modulus_in_GPa": 46, "Young's_modulus_in_GPa": 117}, "structure": {"cell": {"a": 5.4, "c": 19.833}, "sites": [["Sr", "3a", 0, 0, 0], ["Sr", "6c", 0, 0, 0.2068], ["P", "6c", 0, 0, 0.4066], ["O", "6c", 0, 0, 0.3289], ["O", "18h", 0.157, 0.843, 0.5667]], "relaxed_in": "PBE+D3", "starting_structure": "a measured one from the Crystallography Open Database"}, "notes_on_the_results": {"notes": ["Elastic constants in GPa (atoms relaxed under strains of about 1%, x along a and y in the plane of a and b): C₁₁ = 149, C₁₂ = 62.2, C₁₃ = 51.9, C₃₃ = 191, C₄₄ = 42.9, C₁₄ = −10.4.", "A polycrystal, by Hill's mean: bulk modulus 91.0 GPa, shear modulus 45.6 GPa, Young's modulus 117 GPa, Poisson's ratio 0.29."]}, "run_times": {"this_calculation": ["Our DFT code, PBE+D3 relaxation in a fixed cell for the elastic constants, 4 runs (13 atoms, 128 k-points, 5 steps): 6 to 14 s each on 16 vCPUs, summing to 35 s.", "Our DFT code, PBE+D3 relaxation in a fixed cell for the elastic constants (13 atoms, 128 k-points, 1 step): 6 s on 4 vCPUs (AMD EPYC).", "Together these used 9.7 vCPU-minutes."]}}